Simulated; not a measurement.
{"formula": "Y2Pd4Ga3Sn", "space_group": "P-4m2", "property": "optical response and colour of a metal", "method": {"name": "r²SCAN", "program": "dft", "known_error": "In our tests on 21 metals, its reflectance near 633 nm missed the measured one by 4 percentage points in the median, but by 19 to 28 in copper, TiN and AuAl₂, and in an earlier test by 38 in VN."}, "notes": ["The spectrum is that of independent particles, without local fields or spin–orbit coupling. The free electrons' damping isn't calculated, but taken as 0.1 eV. The transitions between bands are smeared by 0.1 eV, and their lifetimes, which would smooth peaks and dips, are left out.", "A reflectance is a flat surface's at normal incidence, and the colour is that of its mirror reflection in daylight. They and ε are means over polarisations. The film is free-standing and has that mean ε, and the sunlight is AM1.5G. The sphere is far smaller than the wavelength, and a value for a range is a mean over photon energy.", "The lowest plasmon is taken as the first energy at which ε₁ rises through zero with an ε₂ under 2, or under 5 if that zero is sharp. The strongest peak of energy loss can lie far higher. Over 8 eV ε₁ often grazes zero, so the plasmon can be many eV wide, and another zero could have counted. Its energy hasn't been tested against measurement."], "values": {"unscreened_plasma_energy_of_free_electrons_eV": 4.54, "least_unscreened_plasma_energy_over_polarisations_eV": 3.42, "polarisation_of_plasmon_and_onset": "across c", "lowest_plasmon_eV": 13.39, "interband_onset_eV": null, "reflectance_percent": {"450 nm": 44, "550 nm": 55, "633 nm": 62, "650 nm": 62}, "permittivity_at_633_nm": {"ε1": -7.4, "ε2": 13}, "interband_ε2": {"0.5 eV": 73, "0.75 eV": 50, "1 eV": 38, "1.25 eV": 27, "1.5 eV": 20, "2 eV": 12, "3 eV": 8.6, "5 eV": 6.3}, "plasmonic_quality_−ε1/ε2_at_633_nm": 0.57, "colour_CIELAB": {"L*": 79, "a*": 3, "b*": 11, "C*": 12}, "sunlight_absorbed_by_an_opaque_piece_percent": 37, "daylight_through_a_10_nm_film_percent": 37, "width_of_hyperbolic_range_eV": 0.0, "absorption_of_a_small_sphere_in_water_um2_per_um3": {"400 to 700 nm": 24, "700 to 1350 nm": 5.0}, "mean_interband_ε2_from_800_to_2500_nm": 39}, "structure": {"cell": {"a": 4.141, "c": 11.063}, "sites": [["Y", "2g", 0, 0.5, 0.2469], ["Pd", "1a", 0, 0, 0], ["Pd", "1b", 0.5, 0.5, 0], ["Pd", "2g", 0, 0.5, 0.6514], ["Ga", "1c", 0.5, 0.5, 0.5], ["Ga", "2g", 0, 0.5, 0.8717], ["Sn", "1d", 0, 0, 0.5]], "relaxed_in": "r²SCAN", "starting_structure": "a calculated one from the Alexandria database"}, "ground_state": {"method": "r²SCAN", "program": "dft", "energy_above_hull_meV_per_atom": 47, "magnetic_order": "none"}, "notes_on_the_results": {"notes": ["The free electrons' plasma energy is 4.54 eV (5.0 across c and 3.4 along c). The plasmon is given for light polarised across c, where the crystal conducts best. That polarisation's ε₁ first rises through zero at 3.53 eV, but with an ε₂ of 6.9 that is too damped to count as a plasmon. The lowest zero that is sharp, or has little loss, is the plasmon at 13.39 eV.", "For light polarised across c, the ε₂ of the transitions between bands is already over 1 at 0.3 eV, the lowest energy that is looked at, so no onset is given. A clear window, in which it stays under 1 just above the plasmon, is looked for only where the plasmon lies under 5 eV.", "At 633 nm, depending on the polarisation, it reflects 60% across c and 65% along c, a contrast of 6 points by the unrounded values.", "The absorption of a small sphere of it in water has no strong, clear peak between 0.5 and 5 eV, but rises to 73 μm² per μm³ by 5 eV. The sphere's plasmon needs ε₁ near −3.5 and a small ε₂.", "From 2.45 eV to 3.53 eV, ε₁ is negative for one polarisation and positive for another, and that is the widest of several such stretches. But to count as hyperbolic it has to be larger in size than ε₂ in both, and no such range is 0.05 eV wide. Within that stretch it comes nearest at 2.64 eV, where ε is −3.4 + 10i across c and 3.1 + 7.2i along c."]}, "run_times": {"this_property": ["r²SCAN single point with independent-particle optics (10 atoms, 324 k-points, 162-point k-mesh for the optics, 164 bands, k·p interpolation between the k-points): 4.5 min on 4 vCPUs (Intel Xeon)."]}}